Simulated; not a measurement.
{"material": "amorphous SiO₂/largely crystalline HfO₂ with an oxide layer of 75% Ge and 25% Ta", "family": "dipole layers between amorphous silica and largely crystalline hafnia", "design": {"dopant": "Ta", "codopant": "Ge", "share": 75}, "added_cations_1e14_per_cm2": {"Ge": 5.44, "Ta": 1.81}, "method": "Learned potentials made this structure. NEP89 quenched the two films, and PET-MAD relaxed them, and then, with every mass set to 25 u, melted the middle of the stack at 5000 K, held it at 3200 K for 4.5 ps, cooled it to 1400 K in 9 ps and then to 100 K, and relaxed it. r²SCAN at 500 eV (PAW, Γ point, dipole correction) then relaxed it for up to 12 steps, towards 0.12 eV/Å. Atoms tagged 0 stayed where the potentials put them, and those tagged 2 moved as one body. The undoped stacks' and crystalline oxides' values were calculated beforehand in the DFT code, with the same PAW files. A threshold shift is the vacuum step of a blank, which is the same stack with a layer of HfO₂, less this stack's.", "check_against_measurements": "This method missed its check: for six elements, differences between mean shifts were 0.32 V off, where 0.25 was allowed and predicting no change gives 0.44. That supports a large change's direction, and not its size. The other quantities are unchecked. No measured shift was compared for Ge.", "limits": "There is no silicon channel, gate metal or fixed charge, and the layer was put at the interface by hand. The potentials have no explicit long-range electrostatics. PET-MAD's energies favour large dipoles more than r²SCAN's do, so it probably exaggerates differences between layers. The slab's free faces can set its gap. The melt's height is fixed by an assumed volume for each oxide, which the added thickness mostly repeats.", "note": "This is one small glass. Its step scatters from glass to glass by 0.6 to 1.2 V, depending on the layer, so only the mean of many is a prediction. A state's shares are as the DFT code divides it among the atoms, and another division would give other shares.", "zero_of_the_shifts": "The blank only adds HfO₂ to HfO₂, which should shift nothing, yet its vacuum step lies 0.26 ± 0.05 V from that of the stack with no layer, for an unknown cause. So the zero of these shifts is unsure by about that much, and those from the blank were mostly more negative than the measured ones. This layer's mean shift is negative from the blank and positive from the stack with no layer, so the calculation doesn't show which way it moves a threshold.", "threshold_shift_of_all_cells_V": {"mean": -0.209, "standard_error": 0.072, "cells": 126, "mean_from_the_stack_with_no_layer": 0.06}, "r2SCAN": {"vacuum_step_hafnia_less_silica_eV": -1.772, "slab_gap_eV": 4.285, "highest_filled_state_shares": {"O": 0.95, "Si": 0.0, "Hf": 0.05, "Ge": 0.0, "Ta": 0.0}, "lowest_empty_state_shares": {"O": 0.38, "Si": 0.0, "Hf": 0.13, "Ge": 0.04, "Ta": 0.45}, "threshold_shift_V": 0.077, "largest_force_left_eV_per_angstrom": 0.058, "dopants": {"Ge": {"effective_coordination_number": 3.97, "oxygen_bond_angstrom": 1.755, "share_of_its_oxygens_on_Si": 0.16, "share_of_its_oxygens_on_Hf": 0.58}, "Ta": {"effective_coordination_number": 4.98, "oxygen_bond_angstrom": 1.936, "share_of_its_oxygens_on_Si": 0.09, "share_of_its_oxygens_on_Hf": 0.91}}, "Si_O_Si_bridges": 46, "oxygens_on_one_Si": 4, "O_O_bonds": 0}, "structure_from_the_learned_potentials": {"cell_angstrom": [10.5, 10.5, 29.0], "elements": "O O O O O Si Si O O O O O O O Si O O Si O O O Si Si Si Si O O Si O O O Si O Si O O O O O O O Si O O O Si O Si O O Si Si O O Si O Si O O Si Si O O O Si O Si O O Si O Si O O O O Hf Hf O Hf Hf O O O O O O O O Hf O O Hf Hf O Hf O Hf Hf O O O Hf O Hf Hf O Hf O Hf O O O O Hf O Hf Hf O Hf O Hf O Hf O O O O O O O O O O O O O O O Hf Hf Hf O O O Ge O O Ta O Ge Ge O O Ge O O Ge O O O O O O Ta O Ge O O", "tags": "0001000011000001111000010111010011111001001001101011111011010011100111102112122122111112222121222111112112221121221212221112111222121122212121121111111111111111111111111", "positions_angstrom": [[8.595, 2.858, 5.054], [7.49, 2.323, 7.364], [4.572, 2.184, 7.649], [4.252, 6.084, 12.265], [8.938, 7.068, 8.306], [7.246, 3.088, 5.955], [4.482, 1.883, 6.06], [7.182, 4.684, 6.238], [7.656, 3.253, 11.239], [4.944, 0.041, 9.198], [0.291, 10.341, 7.719], [3.583, 8.041, 5.602], [9.866, 8.601, 6.013], [5.073, 6.066, 6.166], [10.054, 2.414, 5.656], [9.935, 4.747, 11.305], [1.788, 5.49, 11.943], [4.369, 1.584, 9.095], [2.793, 1.073, 9.225], [5.875, 2.416, 5.375], [7.478, 7.368, 6.204], [3.532, 6.531, 6.206], [8.811, 2.454, 8.286], [3.905, 9.677, 11.869], [6.568, 6.095, 6.741], [8.804, 3.852, 9.08], [3.749, 0.788, 12.08], [4.532, 2.21, 11.885], [2.935, 6.519, 7.727], [3.344, 4.913, 9.902], [10.207, 0.818, 5.318], [3.209, 9.513, 6.19], [3.634, 3.521, 12.227], [9.738, 8.851, 11.631], [10.295, 9.831, 12.83], [2.869, 2.019, 15.443], [9.043, 1.171, 9.204], [2.65, 5.409, 5.393], [6.499, 6.269, 8.362], [4.903, 2.472, 10.304], [4.184, 0.282, 5.814], [2.167, 3.931, 5.934], [1.007, 5.852, 9.455], [8.343, 9.506, 7.831], [10.048, 2.59, 7.266], [7.608, 6.926, 9.312], [5.956, 2.043, 12.658], [9.527, 10.202, 8.728], [7.831, 5.873, 10.507], [0.786, 3.398, 5.23], [3.276, 4.984, 11.559], [9.798, 0.703, 13.592], [9.92, 9.459, 10.116], [3.056, 9.213, 10.532], [0.523, 5.924, 11.034], [2.064, 4.099, 7.568], [3.367, 10.024, 9.184], [9.094, 0.768, 15.076], [1.741, 9.798, 5.594], [8.541, 4.41, 10.568], [8.673, 8.107, 7.036], [3.147, 9.31, 7.792], [10.455, 7.384, 11.531], [5.451, 9.231, 11.718], [6.914, 9.367, 11.071], [3.262, 2.797, 5.529], [2.335, 5.307, 8.639], [7.011, 8.349, 9.805], [7.128, 0.482, 10.887], [7.364, 1.785, 11.855], [8.145, 8.802, 11.979], [0.245, 10.005, 6.129], [3.923, 2.666, 23.879], [5.107, 2.75, 20.288], [3.333, 8.765, 13.063], [1.481, 2.666, 23.94], [8.871, 0.925, 19.837], [2.63, 4.415, 23.514], [9.131, 7.915, 21.925], [0.873, 9.692, 18.356], [0.042, 6.164, 22.415], [9.171, 9.67, 23.875], [5.103, 6.073, 20.289], [2.684, 3.83, 17.867], [10.392, 7.755, 18.481], [5.805, 0.694, 19.082], [2.313, 0.644, 18.541], [9.171, 2.669, 23.878], [6.729, 2.667, 23.932], [2.63, 0.915, 23.513], [6.41, 0.917, 22.114], [7.912, 6.123, 19.397], [7.876, 4.416, 23.506], [3.928, 4.342, 19.727], [1.481, 9.663, 23.938], [0.044, 2.667, 22.409], [9.133, 0.923, 21.922], [10.336, 4.763, 16.258], [3.922, 1.061, 19.766], [7.809, 9.678, 19.936], [0.366, 2.55, 16.596], [10.342, 0.937, 18.491], [2.63, 7.914, 23.515], [9.029, 3.699, 15.137], [1.171, 2.506, 18.675], [5.292, 6.167, 22.405], [6.406, 4.417, 22.116], [7.877, 7.916, 23.507], [8.252, 8.466, 17.727], [6.456, 2.516, 18.336], [3.883, 0.917, 21.928], [0.212, 9.326, 16.5], [6.73, 6.168, 23.931], [3.923, 9.669, 23.885], [8.882, 7.966, 19.81], [3.882, 7.921, 21.928], [3.977, 7.767, 19.789], [7.88, 0.917, 23.505], [1.158, 0.916, 22.124], [0.046, 9.664, 22.408], [10.303, 6.15, 20.318], [9.013, 4.34, 19.697], [4.526, 2.027, 17.673], [5.292, 2.667, 22.406], [5.608, 4.367, 18.381], [7.781, 2.681, 19.986], [1.632, 6.092, 16.951], [1.156, 4.418, 22.128], [1.483, 6.164, 23.946], [3.926, 6.167, 23.882], [10.356, 9.597, 20.231], [6.731, 9.668, 23.933], [4.275, 9.653, 20.321], [2.244, 8.187, 18.84], [9.128, 4.423, 21.923], [3.879, 4.421, 21.925], [9.171, 6.166, 23.887], [10.333, 2.738, 20.241], [1.158, 7.911, 22.126], [6.672, 9.761, 18.015], [5.292, 9.668, 22.41], [6.237, 6.255, 18.175], [7.953, 0.974, 17.854], [6.408, 7.918, 22.116], [9.632, 6.546, 16.107], [9.355, 8.246, 16.302], [5.86, 7.621, 13.827], [3.328, 7.046, 15.032], [8.528, 2.244, 16.186], [2.54, 5.938, 20.031], [3.689, 3.062, 16.587], [6.623, 8.06, 15.311], [4.119, 6.455, 17.857], [6.607, 6.61, 16.312], [3.32, 5.96, 16.367], [2.594, 2.732, 20.088], [0.663, 1.597, 13.726], [1.272, 2.585, 15.002], [8.68, 1.434, 12.694], [8.516, 3.645, 17.76], [8.271, 8.575, 14.964], [5.775, 8.128, 18.84], [6.72, 2.459, 16.209], [5.921, 9.385, 16.226], [1.166, 6.388, 18.849], [0.231, 4.617, 18.416], [4.177, 7.298, 13.529], [4.152, 4.53, 15.749], [1.238, 4.328, 14.894]]}, "structure_after_r2SCAN": {"cell_angstrom": [10.5, 10.5, 29.0], "elements": "O O O O O Si Si O O O O O O O Si O O Si O O O Si Si Si Si O O Si O O O Si O Si O O O O O O O Si O O O Si O Si O O Si Si O O Si O Si O O Si Si O O O Si O Si O O Si O Si O O O O Hf Hf O Hf Hf O O O O O O O O Hf O O Hf Hf O Hf O Hf Hf O O O Hf O Hf Hf O Hf O Hf O O O O Hf O Hf Hf O Hf O Hf O Hf O O O O O O O O O O O O O O O Hf Hf Hf O O O Ge O O Ta O Ge Ge O O Ge O O Ge O O O O O O Ta O Ge O O", "tags": "0001000011000001111000010111010011111001001001101011111011010011100111102112122122111112222121222111112112221121221212221112111222121122212121121111111111111111111111111", "positions_angstrom": [[8.595, 2.858, 5.054], [7.49, 2.323, 7.364], [4.572, 2.184, 7.649], [4.378, 5.938, 12.135], [8.938, 7.068, 8.306], [7.246, 3.088, 5.955], [4.482, 1.883, 6.06], [7.182, 4.684, 6.238], [7.811, 3.154, 11.316], [5.071, -0.031, 9.107], [0.291, 10.341, 7.719], [3.583, 8.041, 5.602], [9.866, 8.601, 6.013], [5.073, 6.066, 6.166], [10.054, 2.414, 5.656], [10.002, 4.664, 11.31], [1.877, 5.364, 11.929], [4.48, 1.513, 9.08], [2.925, 0.99, 9.323], [5.875, 2.416, 5.375], [7.478, 7.368, 6.204], [3.532, 6.531, 6.206], [8.811, 2.454, 8.286], [4.054, 9.539, 11.932], [6.568, 6.095, 6.741], [8.788, 3.842, 9.085], [3.889, 0.655, 12.136], [4.666, 2.081, 11.889], [2.935, 6.519, 7.727], [3.363, 4.816, 9.849], [10.207, 0.818, 5.318], [3.209, 9.513, 6.19], [3.721, 3.381, 12.171], [9.834, 8.726, 11.558], [10.5, 9.677, 12.687], [3.296, 1.548, 15.318], [9.056, 1.171, 9.21], [2.65, 5.409, 5.393], [6.499, 6.269, 8.362], [5.072, 2.335, 10.314], [4.184, 0.282, 5.814], [2.167, 3.931, 5.934], [1.026, 5.82, 9.46], [8.343, 9.506, 7.831], [10.048, 2.59, 7.266], [7.633, 6.872, 9.319], [6.082, 1.948, 12.692], [9.527, 10.202, 8.728], [7.87, 5.813, 10.513], [0.786, 3.398, 5.23], [3.354, 4.844, 11.5], [10.025, 0.486, 13.52], [9.934, 9.385, 10.065], [3.262, 9.1, 10.552], [0.603, 5.82, 11.043], [2.064, 4.099, 7.568], [3.5, 9.946, 9.201], [9.448, 0.293, 15.031], [1.741, 9.798, 5.594], [8.593, 4.356, 10.595], [8.673, 8.107, 7.036], [3.147, 9.31, 7.792], [10.547, 7.276, 11.497], [5.612, 9.146, 11.821], [7.043, 9.282, 11.123], [3.262, 2.797, 5.529], [2.335, 5.307, 8.639], [7.068, 8.295, 9.839], [7.274, 0.391, 10.951], [7.516, 1.685, 11.929], [8.27, 8.68, 12.002], [0.245, 10.005, 6.129], [4.318, 2.0, 23.823], [5.501, 2.095, 20.221], [3.543, 8.555, 13.117], [1.876, 1.999, 23.884], [9.288, 0.296, 19.771], [3.026, 3.749, 23.458], [9.526, 7.248, 21.869], [1.268, 9.052, 18.284], [0.437, 5.498, 22.359], [9.566, 9.004, 23.82], [5.506, 5.417, 20.221], [3.108, 3.231, 17.843], [10.794, 7.123, 18.439], [6.163, 0.042, 19.016], [2.708, -0.001, 18.487], [9.566, 2.003, 23.822], [7.124, 2.001, 23.877], [3.025, 0.248, 23.457], [6.806, 0.251, 22.058], [8.319, 5.493, 19.292], [8.272, 3.75, 23.451], [4.317, 3.692, 19.686], [1.876, 8.997, 23.882], [0.439, 2.0, 22.353], [9.528, 0.257, 21.866], [10.763, 4.228, 16.199], [4.298, 0.397, 19.71], [8.216, 9.052, 19.879], [0.822, 2.022, 16.525], [10.737, 0.307, 18.386], [3.025, 7.247, 23.459], [9.399, 3.185, 15.143], [1.582, 1.87, 18.602], [5.687, 5.501, 22.349], [6.801, 3.751, 22.06], [8.272, 7.25, 23.451], [8.686, 7.892, 17.654], [6.816, 1.885, 18.34], [4.278, 0.251, 21.872], [0.62, 8.702, 16.426], [7.125, 5.501, 23.875], [4.318, 9.003, 23.829], [9.272, 7.331, 19.744], [4.277, 7.255, 21.872], [4.391, 7.118, 19.716], [8.275, 0.251, 23.449], [1.554, 0.25, 22.068], [0.441, 8.998, 22.353], [10.704, 5.496, 20.271], [9.415, 3.709, 19.66], [4.909, 1.408, 17.589], [5.688, 2.0, 22.35], [5.972, 3.744, 18.314], [8.179, 2.035, 19.97], [2.042, 5.506, 16.914], [1.552, 3.751, 22.072], [1.878, 5.498, 23.89], [4.321, 5.501, 23.826], [10.756, 8.969, 20.165], [7.126, 9.001, 23.877], [4.673, 8.995, 20.265], [2.639, 7.555, 18.809], [9.523, 3.756, 21.867], [4.274, 3.754, 21.869], [9.566, 5.5, 23.831], [10.738, 2.086, 20.172], [1.554, 7.245, 22.07], [7.075, 9.134, 17.965], [5.687, 9.001, 22.354], [6.633, 5.622, 18.066], [8.316, 0.383, 17.816], [6.803, 7.252, 22.06], [10.004, 5.974, 16.059], [9.736, 7.673, 16.196], [6.125, 7.233, 13.733], [3.649, 6.609, 14.987], [8.864, 1.739, 16.173], [2.957, 5.307, 19.983], [4.124, 2.526, 16.531], [6.986, 7.512, 15.206], [4.534, 5.918, 17.767], [6.957, 6.056, 16.2], [3.711, 5.462, 16.275], [2.982, 2.074, 20.04], [0.926, 1.322, 13.616], [1.697, 2.124, 14.923], [8.824, 1.296, 12.788], [8.889, 3.017, 17.773], [8.649, 7.979, 14.854], [6.214, 7.483, 18.792], [7.064, 1.928, 16.18], [6.335, 8.823, 16.171], [1.573, 5.762, 18.814], [0.624, 4.0, 18.358], [4.411, 7.059, 13.476], [4.547, 4.02, 15.703], [1.649, 3.864, 14.822]]}, "run_times": ["melt and quench of 2 cells with the learned potential PET-MAD, 64 runs (169 atoms): 2,138 to 6,758 s each on 4 vCPUs (AMD EPYC, Intel Xeon).", "r²SCAN relaxation, 127 runs (169 atoms): 109 to 902 s each on 16 vCPUs (AMD EPYC, Intel Xeon).", "HSE06 single point, 4 runs (169 atoms): 449 to 876 s each on 16 vCPUs (AMD EPYC, Intel Xeon)."]}